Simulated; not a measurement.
{"formula": "IrSbS", "space_group": "Pca2_1", "property": "Seebeck coefficient against doping and temperature", "of": {"carriers": "electrons"}, "method": {"name": "Boltzmann equation at a constant relaxation time, on HSE06's bands with spin–orbit coupling, as our own script fitted them to its levels and r²SCAN's", "program": "The DFT code and BoltzTraP2 26.3.1", "known_error": "In our only tests with gaps over 1 eV in r²SCAN, on three oxides and TiCoSb, whose gaps reach 2.2 eV, it fell short of all 14 measured coefficients, typically by a third."}, "notes": ["BoltzTraP2 interpolated the bands from 478 k-points that symmetry leaves distinct, and misses further points near the edges by about 2 meV.", "Each mass is that of one parabolic band with as many electrons and the same conductivity or Seebeck coefficient.", "The values without an axis are for grains of all orientations side by side.", "While one sign of carrier conducts, the coefficient depends on how the relaxation time changes with energy, and not on its length. The second set of values has scattering in proportion to the density of states, which in doped crystals missed measurements by more, nearly always falling short, and sometimes had the wrong sign.", "Doping only moves the Fermi level in the static crystal's bands, which is crude at 10²¹ per cm³. Phonon drag and polarons are left out, and whether the crystal can be so doped or so heated isn't calculated.", "The remaining notes are on the crystal's structure and ground state.", "The gap in r²SCAN is typically 20 to 30% too narrow, by our tests."], "caution": "Some of these results are doubtful; see the notes after them.", "structure": {"cell": {"a": 6.079, "b": 6.066, "c": 6.079}, "sites": [["Ir", "4a", 0.0093, 0.2347, 0], ["Sb", "4a", 0.1194, 0.6344, 0.1166], ["S", "4a", 0.118, 0.1266, 0.3795]], "relaxed_in": "r²SCAN", "starting_structure": "a calculated one from the Materials Project"}, "values": {"net_doping_per_cm3": [1e+18, 1e+19, 1e+20, 1e+21], "seebeck_coefficient_microvolt_per_K": {"300 K": [-440, -246, -88, -38], "600 K": [-532, -336, -156, -77], "900 K": [-600, -403, -219, -116]}, "seebeck_coefficient_with_scattering_by_density_of_states_microvolt_per_K": {"300 K": [-389, -198, -52, 15], "600 K": [-474, -278, -100, 14], "900 K": [-525, -328, -140, -2]}, "seebeck_coefficient_by_axis_microvolt_per_K": {"a": {"300 K": [-444, -250, -90, -34], "600 K": [-536, -340, -159, -70], "900 K": [-602, -404, -219, -107]}, "b": {"300 K": [-438, -245, -87, -33], "600 K": [-531, -335, -155, -68], "900 K": [-596, -399, -214, -105]}, "c": {"300 K": [-436, -243, -86, -50], "600 K": [-530, -334, -155, -95], "900 K": [-603, -406, -224, -135]}}, "conductivity_over_relaxation_time_1e18_per_ohm_m_s": {"300 K": [0.04, 0.4, 3.7, 23], "600 K": [0.037, 0.37, 3.4, 23], "900 K": [0.033, 0.32, 3.1, 22]}, "conductivity_over_relaxation_time_by_axis_1e18_per_ohm_m_s": {"a": {"300 K": [0.04, 0.4, 3.9, 25], "600 K": [0.038, 0.38, 3.6, 24], "900 K": [0.034, 0.34, 3.2, 22]}, "b": {"300 K": [0.043, 0.43, 3.9, 23], "600 K": [0.039, 0.39, 3.6, 23], "900 K": [0.034, 0.34, 3.2, 21]}, "c": {"300 K": [0.038, 0.37, 3.4, 21], "600 K": [0.034, 0.34, 3.1, 21], "900 K": [0.03, 0.3, 2.8, 21]}}, "undoped_seebeck_coefficient_microvolt_per_K": {"900 K": -138}, "undoped_seebeck_coefficient_with_scattering_by_density_of_states_microvolt_per_K": {"900 K": -879}, "undoped_seebeck_coefficient_by_axis_microvolt_per_K": {"a": {"900 K": -253}, "b": {"900 K": -97}, "c": {"900 K": -69}}, "undoped_conductivity_over_relaxation_time_1e18_per_ohm_m_s": {"900 K": 0.00013}, "undoped_conductivity_over_relaxation_time_by_axis_1e18_per_ohm_m_s": {"a": {"900 K": 0.00013}, "b": {"900 K": 0.00014}, "c": {"900 K": 0.00012}}, "undoped_carriers_of_each_sign_per_cm3": {"900 K": 2400000000000000.0}, "fermi_level_above_the_conduction_band_bottom_eV": {"300 K": [-0.07, 0.0, 0.11, 0.39], "600 K": [-0.19, -0.07, 0.08, 0.37], "900 K": [-0.35, -0.16, 0.04, 0.34]}, "conductivity_mass_in_electron_masses": {"300 K": [0.7, 0.7, 0.75, 1.2], "600 K": [0.76, 0.77, 0.82, 1.2], "900 K": [0.86, 0.87, 0.92, 1.3]}, "seebeck_mass_in_electron_masses": {"300 K": [0.66, 0.66, 0.67, 1.3], "600 K": [0.68, 0.68, 0.7, 1.3], "900 K": [0.76, 0.77, 0.81, 1.4]}, "highest_power_factor_over_relaxation_time_1e10_W_per_m_K2_s": {"300 K": 3.4, "600 K": 13, "900 K": 29}, "doping_at_that_power_factor_per_cm3": {"300 K": 1e+21, "600 K": 1e+21, "900 K": 1e+21}, "seebeck_coefficient_at_that_power_factor_microvolt_per_K": {"300 K": -38, "600 K": -77, "900 K": -116}, "with_a_coefficient_of_at_least_100_microvolt_per_K": {"highest_power_factor_over_relaxation_time_1e10_W_per_m_K2_s": {"300 K": 3.2, "600 K": 8.5}, "doping_at_that_power_factor_per_cm3": {"300 K": 4e+19, "600 K": 1e+20}, "seebeck_coefficient_at_that_power_factor_microvolt_per_K": {"300 K": -135, "600 K": -132}}, "gap_of_these_bands_eV": 1.79}, "ground_state": {"method": "r²SCAN", "program": "dft", "energy_above_hull_meV_per_atom": 0, "magnetic_order": "none"}, "notes_on_the_results": {"notes": ["The bands are r²SCAN's, corrected by a fit to HSE06's own levels at 50 k-points. Near the edges the fit misses a point that is left out of it by about 11 meV, on average.", "The bands have a gap of 1.79 eV, against a gap of 1.27 eV in r²SCAN with spin–orbit coupling.", "Within 0.3 eV of their bottom, the conduction bands have minima at Γ (one valley).", "The undoped values hang on the gap, and the coefficient above all on the assumption that electrons and holes have the same relaxation time. At 900 K they hold only for a perfect crystal, since a real one's defects can outnumber so few carriers. At 900 K the coefficient can be tens of μV/K off, since the sums count no state over 18 kT from the Fermi level. At 300 and 600 K the gap is too wide for the sums to give them.", "The highest power factor is sought among the dopings of 10¹⁷ to 10²¹ per cm³ that give the coefficient the carriers' own sign, and leave the Fermi level within 0.5 eV of the gap. At 300, 600 and 900 K it is still rising at one of those limits. At 300 and 600 K its coefficient is under 100 μV/K in size, so the carriers' own conduction of heat would leave a poor thermoelectric."]}, "run_times": {"this_property": ["r²SCAN+SOC single point with band energies, 10 runs (12 atoms, 54 k-points): from 13 s (bands at 8 k-points) to 46 s (bands at 70 k-points) on 16 vCPUs (AMD EPYC), summing to 5.8 min.", "Gaussian-process model of a hybrid's correction to the bands, 4 runs: 3 to 6 s each on 4 vCPUs (AMD EPYC), summing to 18 s.", "HSE06+SOC single point with band energies, 4 runs (12 atoms, 3×3×3 k-mesh, light settings): from 3.1 min (bands at 12 k-points) to 6.5 min (bands at 9 k-points) on 16 vCPUs, summing to 17 min.", "BoltzTraP2, band interpolation and Boltzmann transport (12 atoms, 20 bands, 478 irreducible k-points): 11 s on 4 vCPUs (AMD EPYC).", "BoltzTraP2, band interpolation and search for valleys (12 atoms, 20 bands, 478 irreducible k-points): 5 s on 4 vCPUs (AMD EPYC).", "Together these used 6.0 vCPU-hours."]}}